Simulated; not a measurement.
{"formula": "SrCu2GeSe4", "space_group": "Ama2", "property": "point defect", "of": {"defect": "Cu on Ge's site"}, "method": {"name": "r²SCAN supercell at one k-point, searched from several starting structures in PBEsol, corrected for its size, and set against HSE06's band edges", "program": "VASP 6.6.1, with our DFT code for the band edges and the permittivity, and pydefect 0.10.1 for the correction"}, "notes": ["Charges from +1 to −3 were calculated, in a supercell of 48 atoms whose images lie 10.8 Å apart. There, at one mean-value k-point, away from Γ, VASP relaxed 17 defect structures with PBEsol, and then, with r²SCAN, the best at each charge that the defect held. A relaxation stops, often at its first step in the second functional, once it is predicted to gain under 4 meV more in the first or 8 meV in the second, and that gain is counted. One that runs out of steps may have up to 50 meV left. The size correction (after Kumagai and Oba) uses a static permittivity of 11.5 to 12.7 by axis.", "Where Cu has a partly filled d or f shell, its levels are less sure, since r²SCAN misplaces such a shell.", "Each charge's spin was chosen at a k-point that splits degenerate levels, and in PBEsol unless another came close there, so a higher one may be the true one. Only the nearest neighbours are listed, so longer bonds may be left out.", "The remaining notes are on the crystal's structure and ground state.", "r²SCAN puts Cu's and Ag's filled d levels too high, so such a compound's gap is typically 0.6 to 1.1 eV too narrow, and can close."], "caution": "Some of these results are doubtful; see the notes after them.", "structure": {"cell": {"a": 10.763, "b": 10.816, "c": 6.57}, "sites": [["Sr", "4a", 0, 0, 0], ["Cu", "8c", 0.1301, 0.2189, 0.4054], ["Ge", "4b", 0.25, 0.3536, 0.903], ["Se", "4b", 0.25, 0.0522, 0.2451], ["Se", "4b", 0.25, 0.3934, 0.2587], ["Se", "8c", 0.0765, 0.2471, 0.7589]], "relaxed_in": "r²SCAN", "starting_structure": "a calculated one from the Materials Project"}, "values": {"host_band_gap_eV": 1.7, "stable_charges": null, "transition_levels": [{"charges": "0/-1", "above_valence_band_eV": null, "below_conduction_band_eV": null}, {"charges": "-1/-2", "above_valence_band_eV": null, "below_conduction_band_eV": null}, {"charges": "-2/-3", "above_valence_band_eV": null, "below_conduction_band_eV": null}], "formation_energy_with_fermi_level_at_valence_band_top_eV": {"0": null, "-1": null, "-2": 3.36, "-3": 5.01}, "formation_energy_with_fermi_level_in_mid_gap_eV": null, "growth_for_these_energies": {"favours_the_defect": "most", "chemical_potentials_from_elements_at_0_K_eV": {"Cu": -0.09, "Ge": 0.0}, "in_equilibrium_with": ["the phases into which the crystal would decompose, in its place", "elemental Ge", "solid SrSe from the Materials Project", "solid Cu₅Ge₂Se₇ (structure by analogy)", "solid Sr₂Ge₂Se₅ from the Materials Project"]}, "unpaired_electrons": {"0": 1, "-1": 2, "-2": 1, "-3": 0}}, "ground_state": {"method": "r²SCAN", "program": "our DFT code", "energy_above_hull_meV_per_atom": 12, "magnetic_order": "none"}, "notes_on_the_results": {"notes": ["Aligned by the mean electrostatic potential, HSE06's valence-band top lies 0.62 eV below r²SCAN's, and its conduction-band bottom 0.15 eV above r²SCAN's, whose gap is 0.92 eV with the supercell's settings. Unless it is said below, a deep level stays put while those edges move, so its depth changes by that edge's shift.", "It isn't known whether the defect can turn positive.", "At a charge of −3, it has 4 Se at 2.39 to 2.44 Å, where Ge had 4 Se at 2.39 Å. At a charge of −2, with one unpaired electron and 32% of the atoms' spin on one Cu, it has 4 Se at 2.37 to 2.42 Å, where Ge had 4 Se at 2.39 Å. At a charge of −1, with two unpaired electrons, it has 4 Se at 2.36 to 2.42 Å, where Ge had 4 Se at 2.39 Å. At a charge of 0, with one unpaired electron and 34% of the atoms' spin on one Cu and one Se, it has 4 Se at 2.35 to 2.42 Å, where Ge had 4 Se at 2.39 Å.", "These energies put the crystal 12 meV per atom above its competing phases of other formulas, which is within the functional's error, so it is taken as level with them, which narrows the chemical potentials' range or fixes them.", "The following capture's numbers are only for information, and aren't settled, since the energy of one of its two charges isn't. At a charge of 0 the defect can capture an electron from the conduction-band bottom, which frees 1.05 eV. The atoms then move, by 1.7 amu^½ Å in mass-weighted distance, and give 0.10 eV to phonons, so the emission peaks at 0.95 eV. Of that relaxation, 0.06 eV is the correction for the cell's size, mostly for the ions' polarisation beyond it. The motion and its forces are only those within the cell. They relax too little within the cell for the phonons' energy to be told from noise, but by a classical estimate the band is 0.17 eV wide at half its height at 300 K. As it came, that energy is 15 meV, for a Huang–Rhys factor of 6.7, which is only for information. The two states' parabolas cross 2.2 eV up, which is the classical barrier to capture without light. Any error in HSE06's gap passes into these energies. This isn't the light of a transition within Cu's own d or f shells, which wasn't calculated. With so little relaxation the barrier can't be told from noise either. In our tests in GaN, this method's emission peaks were 0.15 to 0.9 eV too low.", "This method gives each carrier all of its band edge's move from r²SCAN to HSE06, or none of it, though a carrier may really take a part. Carriers that several atoms near the defect share are given none, which may leave the calculated state too low at a charge of +1, 0, −1 and −2. Carriers in a wide orbital are given all of it, which raises the calculated state by 0.6 eV at a charge of +1, and may be too much. So the energy at a charge of +1, 0 or −1 turns on that, and isn't settled. That leaves the list of stable charges, the formation energy in mid-gap and the levels (0/−1), (−1/−2) and (−2/−3) unsettled.", "These numbers aren't settled, and are only for information. In mid-gap the formation energy came out at 1.40 eV.", "With the Fermi level less than 0.03 eV below the conduction-band bottom its energy is below zero, so it would form until it had pushed the Fermi level back.", "With two or more holes, this defect may have a lower structure than the search found, since the atoms around it can then bond or move in more ways than were tried. So the values that this is likeliest to change aren't given, and the others are for the structures that were found."], "on_the_method": {"known_error": "This sort of defect wasn't checked systematically, but donors' levels deeper than 0.1 eV were 0.4 eV from measured ones on average, and anion vacancies' 0.6 eV; formation energies were 0.5 eV off for Schottky and Frenkel pairs, nearly all in halides, and a like calculation of neutral oxygen vacancies was 0.8 eV off."}}, "run_times": {"this_property": ["Our DFT code, r²SCAN single point (16 atoms, 32 k-points): 11 s on 4 vCPUs (Intel Xeon 6975P-C).", "Our DFT code, HSE06 single point with band energies (16 atoms, 63 k-points, bands at 3 k-points): 6.8 min on 16 vCPUs (Intel Xeon).", "Our DFT code, r²SCAN single point with band energies (16 atoms, 63 k-points, bands at 4 k-points): 29 s on 4 vCPUs (Intel Xeon).", "Our DFT code, r²SCAN DFPT Γ-point phonons, permittivity and Born charges with their ground state (16 atoms, 75 k-points, 320-point k-mesh for the density and further k-points of its own for the field's response): 8.2 min on 16 vCPUs (AMD EPYC).", "pydefect, finite-size charge corrections, 26 runs: 2 to 5 s each on 4 vCPUs, summing to 69 s.", "Its runs, timed or not, include those on the perfect crystal, and any on an element, but not those behind its hull of competing phases."]}}